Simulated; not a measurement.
{"formula": "Tl3(HSeO4)(SeO4)", "space_group": "Cm", "property": "spin–orbit splittings at the band edges", "method": {"name": "r²SCAN with spin–orbit coupling", "program": "dft", "known_error": "In our tests on 11 semiconductors with no atom heavier than tellurium, r²SCAN's split-off energies were typically 5% under the measured ones (in Carrier and Wei, arXiv:cond-mat/0403409), while its gaps are usually too narrow, and its spin splittings have had only one test against measurement (Sakano et al., arXiv:1205.3005)."}, "notes": ["The bands, and so the gap, were made self-consistent with spin–orbit coupling, with no atom moved.", "Coordinates of k are in the reciprocal axes of the conventional cell.", "The remaining notes are on the crystal's structure and ground state.", "The gap in r²SCAN is typically 20 to 30% too narrow, by our tests.", "With spin–orbit coupling a gap in r²SCAN is usually too narrow, so it needn't be nearer the real one than the gap without."], "structure": {"cell": {"a": 10.385, "b": 5.997, "c": 8.216, "beta": 113.03}, "sites": [["Tl", "2a", 0, 0, 0], ["Tl", "2a", 0.1974, 0, 0.5825], ["Tl", "2a", 0.3905, 0, 0.201], ["H", "2a", 0.6663, 0, 0.5976], ["Se", "2a", 0.6211, 0, 0.8419], ["Se", "2a", 0.7773, 0, 0.3695], ["O", "2a", 0.4746, 0, 0.8694], ["O", "2a", 0.5723, 0, 0.6127], ["O", "2a", 0.8114, 0, 0.5856], ["O", "2a", 0.9224, 0, 0.3341], ["O", "4b", 0.1847, 0.2732, 0.2855], ["O", "4b", 0.2133, 0.2728, 0.9104]], "relaxed_in": "r²SCAN", "starting_structure": "a guess, made by putting other elements into another crystal's structure, and relaxing or resizing it with learned potentials"}, "values": {"r²SCAN_gap_without_the_coupling_eV": 3.96, "r²SCAN_gap_with_the_coupling_eV": 3.86, "valence_top_at": "near k = (1, 0.08, 0)", "conduction_bottom_at": "near k = (0.29, 0, −0.58)", "valence_spin_splitting_meV": 0, "conduction_spin_splitting_meV": 43}, "ground_state": {"method": "r²SCAN", "program": "dft", "energy_above_hull_meV_per_atom": 5, "magnetic_order": "none"}, "notes_on_the_results": {"notes": ["Without the coupling, neither edge is a threefold level that lies clear of the other bands, so no split-off energy is given.", "Spins at the valence edge: the band's two branches lie within 1 meV of each other. The edge lies 0.087 Å⁻¹ from the zone-boundary point k = (1, 0, 0), where time reversal makes them meet, and 1.4 meV higher than the band there. That is more than the splitting, so the edge has been moved by something else, and no linear coefficient describes it.", "Spins at the conduction edge: the band's two branches lie 43 meV apart. The edge lies 0.177 Å⁻¹ from the zone-boundary point k = (0, 0, 0.5), where time reversal makes them meet, and 34 meV lower than the band there. The mean of the two branches is lower at the edge too, and without the coupling the edge already lies 0.11 Å⁻¹ from that point. So it has been moved by something besides the splitting, and no linear coefficient describes it. Close to that point the band's branches part by 2αk, with α of 0.21 eV Å roughly across [1 0 2] and next to nothing along it, which doesn't count as the edge's."]}, "run_times": {"this_property": ["r²SCAN+SOC single point with band energies (14 atoms, 48 k-points, with a search for the band edges over many further k-points): 24 s on 16 vCPUs (AMD EPYC)."]}}